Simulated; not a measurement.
{"formula": "MgGeO3", "space_group": "Pbca", "property": "point defect", "of": {"defect": "Ge on Mg's site", "site": ["Mg", "8c", 0.1506, 0.1233, 0.1569]}, "method": {"name": "HSE06 supercell at one k-point, with the atoms held where r²SCAN left them after a search in PBEsol, and corrected for its size", "program": "VASP 6.6.1, with our DFT code for the band gap and the permittivities, and pydefect 0.10.1 for the correction", "known_error": "This sort of defect wasn't checked systematically, but donors' levels deeper than 0.1 eV were 0.3 eV from measured ones on average, and anion vacancies' 0.5 eV."}, "notes": ["Charges from +2 to 0 were calculated, in a supercell of 160 atoms whose images lie 10.4 Å apart. There, at one mean-value k-point, away from Γ, VASP relaxed twelve defect structures with PBEsol, and then, with r²SCAN, the best at each charge that the defect held. A relaxation stops, often at its first step in the second functional, once it is predicted to gain under 4 meV more in the first or 8 meV in the second, and that gain is counted. One that runs out of steps may have up to 50 meV left. The size correction (after Kumagai and Oba) uses a static permittivity of 7.6 to 8.0 by axis. Of two sites it is on the one that is lowest at a charge of +2, by 0.62 eV in PBEsol. Its other charges were started only there, and on another site its levels may differ.", "Only the nearest neighbours are listed, so longer bonds may be left out.", "The remaining notes are on the crystal's structure and ground state.", "A real form can lie above another if it is made at high pressure or temperature. DFT can also misrank two forms, as r²SCAN puts rutile above anatase, and hcp Co above bcc.", "The gap in r²SCAN is typically 20 to 30% too narrow, by our tests."], "caution": "Some of these results are doubtful; see the notes after them.", "structure": {"cell": {"a": 5.344, "b": 18.852, "c": 8.947}, "sites": [["Mg", "8c", 0.1506, 0.1233, 0.1569], ["Mg", "8c", 0.1583, 0.1222, 0.5115], ["Ge", "8c", 0.0406, 0.7293, 0.6547], ["Ge", "8c", 0.1939, 0.0278, 0.8398], ["O", "8c", 0.0195, 0.6791, 0.1596], ["O", "8c", 0.0335, 0.6871, 0.4853], ["O", "8c", 0.1283, 0.5557, 0.678], ["O", "8c", 0.1616, 0.1931, 0.7085], ["O", "8c", 0.1696, 0.5696, 0.988], ["O", "8c", 0.184, 0.5647, 0.3379]], "relaxed_in": "r²SCAN", "starting_structure": "a calculated one from the Materials Project"}, "values": {"host_band_gap_eV": 4.99, "stable_charges": [2, 0], "further_charges_may_be_stable": true, "transition_levels": [{"charges": "+2/0", "above_valence_band_eV": 3.57, "below_conduction_band_eV": 1.42}]}, "ground_state": {"method": "r²SCAN", "program": "our DFT code", "energy_above_hull_meV_per_atom": 6, "magnetic_order": "none"}, "notes_on_the_results": {"notes": ["VASP then ran HSE06 on three of the defect's structures and on the perfect cell, with the atoms held. Those are the states that were stable in r²SCAN or might become so, and the hybrid hasn't tested any other charge. The valence-band top is the perfect cell's highest level, moved by r²SCAN's step from its k-point to the true top, and the gap of 5.0 eV is HSE06's by our DFT code.", "As the Fermi level rises through the gap, the defect's charge goes from +2 to 0. (+2/0) lies 3.57 eV above the valence-band top and 1.42 eV below the conduction-band bottom. It takes more than one electron at once (negative U), and there the charge +1 lies 0.23 eV higher. No negative state was found to be stable in the gap.", "Counting from the valence-band top, the study from r²SCAN's energies, in the same gap, has (+2/0) at 3.58 eV.", "At a charge of +2, it has 6 O at 1.88 to 1.98 Å, where Mg had 6 O at 2.01 to 2.15 Å. At a charge of 0, it has 5 O at 2.01 to 2.37 Å, where Mg had 6 O at 2.01 to 2.15 Å (of which 1 O is now 2.48 Å away).", "No run was made at a negative charge, since the search stops where PBEsol shows no level of the defect's own for more electrons, so such a state isn't ruled out.", "HSE06 often makes so wide a gap too narrow, by a few tenths of an eV or, in the widest, by over 2 eV, so levels may lie further from one edge or both than is given, and one just inside the true gap may be missed.", "The remaining notes are on the crystal's structure and ground state.", "The crystal lies 6 meV per atom above another structure of this formula, a measured one (COD 9000963) in space group C2/c."]}, "run_times": {"this_property": ["Our DFT code, r²SCAN single point (80 atoms, 12 k-points): 13 s on 16 vCPUs (AMD EPYC).", "Our DFT code, HSE06 single point (80 atoms, 8 k-points): 3.9 min on 32 vCPUs (AMD EPYC).", "Our DFT code, r²SCAN single point with band energies (80 atoms, 24 k-points, bands at 4 k-points): 32 s on 16 vCPUs (AMD EPYC).", "Our DFT code, r²SCAN DFPT Γ-point phonons, permittivity and Born charges with their ground state (80 atoms, 12 k-points, further k-points of its own for the field's response): 18 min on 16 vCPUs (Intel Xeon).", "pydefect, finite-size charge corrections, 11 runs: 2 to 4 s each on 4 vCPUs, summing to 31 s.", "Its runs, timed or not, include those on the perfect crystal, and the semilocal search for the defect's structures."]}}